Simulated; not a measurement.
{"formula": "Sr2YbSbBr3", "space_group": "P4/mmm", "property": "electric field gradients and quadrupole couplings", "method": {"name": "r²SCAN+rVV10", "program": "dft", "known_error": "In our tests on 74 crystals, 83 quadrupole couplings of various elements lay typically 10% from the measured ones, and within 25% four times in five, though small ones can be far off."}, "notes": ["The gradients are for atoms at rest. Vzz is the tensor's principal value of largest size. A coupling is the size of eQVzz/h, for the isotope's tabulated quadrupole moment Q (Stone, IAEA, INDC(NDS)-0833, 2021). A site's number counts its element's sites in the structure's order.", "Spin–orbit coupling is left out, which can move the gradients at and beside Yb and Sb. In our tests it moved some heavy elements' by next to nothing, and Bi's in Bi₂Se₃ by over half.", "The remaining notes are on the crystal's structure and ground state.", "r²SCAN binds trivalent Yb too weakly, by about 0.6 eV for each Yb atom beyond its usual error, and divalent YbCl₂ by 0.4, in our tests against measurement.", "r²SCAN puts ytterbium's filled 4f states too high, so the real gap may be much wider than r²SCAN's.", "The ground state's two gaps alone don't show whether spin–orbit coupling has inverted the bands.", "With spin–orbit coupling a gap in r²SCAN+rVV10 is usually too narrow, unless the bands are inverted, so it needn't be nearer the real one than the gap without."], "values": {"sites": {"Sr": {"Vzz_1e21_V_per_m2": -8.97, "asymmetry": 0.2, "isotope": "87Sr", "quadrupole_coupling_size_MHz": 66.1, "highest_NQR_line_MHz": 11.0}, "Yb": {"Vzz_1e21_V_per_m2": null}, "Sb": {"Vzz_1e21_V_per_m2": 4.67, "asymmetry": 0.0, "isotope": "121Sb", "quadrupole_coupling_size_MHz": 61.3, "highest_NQR_line_MHz": 18.4}, "Br1": {"Vzz_1e21_V_per_m2": -9.5, "asymmetry": 0.0, "Vzz_axis": "along c", "isotope": "79Br", "quadrupole_coupling_size_MHz": 70.9, "highest_NQR_line_MHz": 35.4}, "Br2": {"Vzz_1e21_V_per_m2": -10.9, "asymmetry": 0.77, "Vzz_axis": "at right angles to c", "isotope": "79Br", "quadrupole_coupling_size_MHz": 81.0, "highest_NQR_line_MHz": 44.3}}}, "structure": {"cell": {"a": 6.323, "c": 6.17}, "sites": [["Sr", "2e", 0, 0.5, 0.5], ["Yb", "1a", 0, 0, 0], ["Sb", "1b", 0, 0, 0.5], ["Br", "1d", 0.5, 0.5, 0.5], ["Br", "2f", 0, 0.5, 0]], "relaxed_in": "r²SCAN+rVV10", "starting_structure": "a calculated one from the Open Quantum Materials Database"}, "ground_state": {"method": "r²SCAN+rVV10", "program": "dft", "energy_above_hull_meV_per_atom": 73, "magnetic_order": "none"}, "notes_on_the_results": {"notes": ["In 10²¹ V/m², Vzz comes out as −25.2 (asymmetry 0.00) at Yb. That isn't given as a value, since the f shell may be partly filled, and this calculation can't be relied on for which of its orbitals are filled.", "By Löwdin's projections, Br1's p orbital along the axis of Vzz holds 1.86 electrons, and the two across it 1.78 each on average; Br2's p orbital along the axis of Vzz holds 1.85 electrons, and the two across it 1.77 each on average. These counts move charge from anions to cations, so they compare only between sites with like neighbours, and to about 0.03 electron. In our tests an imbalance of under 0.2 electron followed the gradient poorly."]}, "run_times": {"this_property": ["r²SCAN+rVV10 single point with electric field gradients (7 atoms, 150 k-points): 30 s on 4 vCPUs (Intel Xeon).", "r²SCAN+rVV10 single point (7 atoms, 150 k-points): 36 s on 4 vCPUs (Intel Xeon).", "Together these used 4.4 vCPU-minutes."]}}